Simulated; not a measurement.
{"formula": "Na3B3O4(OH)4", "space_group": "Cc", "property": "Seebeck coefficient against doping and temperature", "of": {"carriers": "electrons"}, "method": {"name": "Boltzmann equation at a constant relaxation time, on HSE06's bands with spin–orbit coupling, as our own script fitted them to its levels and r²SCAN's", "program": "The DFT code and BoltzTraP2 26.3.1", "known_error": "In our only tests with gaps over 1 eV in r²SCAN, on three oxides and TiCoSb, whose gaps reach 2.2 eV, it fell short of all 14 measured coefficients, typically by a third."}, "notes": ["BoltzTraP2 interpolated the bands from 114 k-points that symmetry leaves distinct, and misses further points near the edges by about 1 meV.", "Each mass is that of one parabolic band with as many electrons and the same conductivity or Seebeck coefficient.", "The values without an axis are for grains of all orientations side by side. In so low a symmetry the axes are the conductivity's principal ones, which are found anew at each doping and temperature.", "While one sign of carrier conducts, the coefficient depends on how the relaxation time changes with energy, and not on its length. The second set of values has scattering in proportion to the density of states, which in doped crystals missed measurements by more, nearly always falling short, and sometimes had the wrong sign.", "The highest power factor is sought among the dopings of 10¹⁷ to 10²¹ per cm³ that give the coefficient the carriers' own sign, and leave the Fermi level within 0.5 eV of the gap.", "Doping only moves the Fermi level in the static crystal's bands, which is crude at 10²¹ per cm³. Phonon drag and polarons are left out, and whether the crystal can be so doped or so heated isn't calculated.", "The remaining notes are on the crystal's structure and ground state.", "The gap in r²SCAN is typically 20 to 30% too narrow, by our tests."], "caution": "Some of these results are doubtful; see the notes after them.", "structure": {"cell": {"a": 12.804, "b": 7.696, "c": 6.932, "beta": 98.44}, "sites": [["Na", "4a", 0, 0.0122, 0], ["Na", "4a", 0.09, 0.4079, 0.4232], ["Na", "4a", 0.3447, 0.0905, 0.5342], ["H", "4a", 0.0459, 0.2728, 0.8571], ["H", "4a", 0.1473, 0.0405, 0.3159], ["H", "4a", 0.206, 0.2256, 0.8372], ["H", "4a", 0.3812, 0.2492, 0.8915], ["B", "4a", 0.1977, 0.2181, 0.1355], ["B", "4a", 0.2868, 0.4874, 0.6909], ["B", "4a", 0.3973, 0.2387, 0.1906], ["O", "4a", 0.1187, 0.1465, 0.2502], ["O", "4a", 0.1616, 0.1682, 0.9273], ["O", "4a", 0.1956, 0.4109, 0.1528], ["O", "4a", 0.2811, 0.3139, 0.7], ["O", "4a", 0.3003, 0.1469, 0.2062], ["O", "4a", 0.3846, 0.4294, 0.2186], ["O", "4a", 0.4352, 0.2119, 1.0004], ["O", "4a", 0.4769, 0.1684, 0.3455]], "relaxed_in": "r²SCAN", "starting_structure": "a measured one from the Crystallography Open Database"}, "values": {"net_doping_per_cm3": [1e+18, 1e+19, 1e+20, 1e+21], "seebeck_coefficient_microvolt_per_K": {"300 K": [-417, -225, -75, null], "600 K": [-507, -311, -134, null], "900 K": [-560, -363, -177, null]}, "seebeck_coefficient_with_scattering_by_density_of_states_microvolt_per_K": {"300 K": [-368, -182, -51, null], "600 K": [-459, -265, -97, null], "900 K": [-511, -315, -134, null]}, "seebeck_coefficient_by_axis_microvolt_per_K": {"best conducting": {"300 K": [-417, -225, -76, null], "600 K": [-507, -311, -134, null], "900 K": [-560, -364, -177, null]}, "second": {"300 K": [-417, -225, -75, null], "600 K": [-507, -311, -133, null], "900 K": [-560, -363, -177, null]}, "third": {"300 K": [-417, -225, -75, null], "600 K": [-507, -311, -134, null], "900 K": [-560, -363, -177, null]}}, "conductivity_over_relaxation_time_1e18_per_ohm_m_s": {"300 K": [0.051, 0.5, 4.9, null], "600 K": [0.05, 0.49, 4.8, null], "900 K": [0.048, 0.48, 4.7, null]}, "conductivity_over_relaxation_time_by_axis_1e18_per_ohm_m_s": {"best conducting": {"300 K": [0.058, 0.58, 5.6, null], "600 K": [0.057, 0.56, 5.5, null], "900 K": [0.055, 0.55, 5.4, null]}, "second": {"300 K": [0.047, 0.47, 4.6, null], "600 K": [0.046, 0.46, 4.5, null], "900 K": [0.045, 0.45, 4.4, null]}, "third": {"300 K": [0.047, 0.47, 4.5, null], "600 K": [0.046, 0.46, 4.5, null], "900 K": [0.045, 0.45, 4.4, null]}}, "fermi_level_above_the_conduction_band_bottom_eV": {"300 K": [-0.06, 0.01, 0.14, null], "600 K": [-0.17, -0.05, 0.12, null], "900 K": [-0.31, -0.13, 0.09, null]}, "conductivity_mass_in_electron_masses": {"300 K": [0.56, 0.56, 0.57, null], "600 K": [0.57, 0.57, 0.58, null], "900 K": [0.58, 0.58, 0.59, null]}, "seebeck_mass_in_electron_masses": {"300 K": [0.55, 0.55, 0.56, null], "600 K": [0.56, 0.56, 0.56, null], "900 K": [0.56, 0.56, 0.56, null]}, "highest_power_factor_over_relaxation_time_1e10_W_per_m_K2_s": {"300 K": 3.1, "600 K": 8.7, "900 K": 16}, "doping_at_that_power_factor_per_cm3": {"300 K": 4e+19, "600 K": 1e+20, "900 K": 2e+20}, "seebeck_coefficient_at_that_power_factor_microvolt_per_K": {"300 K": -130, "600 K": -136, "900 K": -135}, "gap_of_these_bands_eV": 6.67}, "ground_state": {"method": "r²SCAN", "program": "dft", "energy_above_hull_meV_per_atom": 1, "magnetic_order": "none"}, "notes_on_the_results": {"notes": ["The bands are r²SCAN's, corrected by a fit to HSE06's own levels at 38 k-points. Near the edges the fit misses a point that is left out of it by about 2 meV, on average.", "The bands have a gap of 6.67 eV, against a gap of 5.49 eV in r²SCAN with spin–orbit coupling.", "Within 0.3 eV of their bottom, the conduction bands have minima at Γ (one valley).", "A null Seebeck coefficient at one doping is where the Fermi level would lie over 0.5 eV beyond the gap, which wasn't calculated."]}, "run_times": {"this_property": ["r²SCAN+SOC single point with band energies, 5 runs (36 atoms, 30 k-points): from 16 s (bands at 4 k-points) to 1.7 min (bands at 78 k-points) on 16 vCPUs, summing to 4.3 min.", "Gaussian-process model of a hybrid's correction to the bands, 3 runs: 1 to 2 s each on 4 vCPUs (Intel Xeon), summing to 4 s.", "HSE06+SOC single point with band energies, 4 runs (36 atoms, 18 k-points, light settings): from 2.3 min (bands at 6 k-points) to 3.8 min (bands at 9 k-points) on 32 vCPUs (Intel Xeon), summing to 12 min.", "BoltzTraP2, band interpolation and Boltzmann transport (36 atoms, 26 bands, 114 irreducible k-points): 6 s on 4 vCPUs (Intel Xeon).", "BoltzTraP2, band interpolation and search for valleys (36 atoms, 26 bands, 114 irreducible k-points): 3 s on 4 vCPUs (Intel Xeon).", "Together these used 7.8 vCPU-hours."]}}